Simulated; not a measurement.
{"formula": "Sr6SeS5", "space_group": "C2/m", "property": "lattice thermal conductivity", "of": {"temperature_K": 600}, "method": {"name": "the phonons' Boltzmann equation with three-phonon, four-phonon and isotope scattering, and wave-like tunnelling between branches, on forces from r²SCAN+rVV10", "program": "The DFT code, phono3py 4.13 and FourPhonon 1.3, with our own scripts for the force constants", "known_error": "In our test of r²SCAN near 300 K on 44 crystals that are bonded in three dimensions, it lay typically 13% above single crystals' measured values and 50% above polycrystals', and one in ten was off by a factor of 2."}, "notes": ["Se and S are ordered here on sites with like surroundings, over which a real sample may mix them at random. The conductivity is the ordered model's. Scattering by disorder is left out, so the disordered alloy's may be several times lower, above all where it mixes unlike masses.", "The conductivity is a mean over directions, for the perfect lattice as it is at 0 K, whether or not that survives to this temperature.", "The force constants were fitted to the forces in 118 randomly displaced supercells, with Born charges found by perturbation theory with r²SCAN.", "The strongest bonds set the cubic forces' share, which says little of a loosely held atom.", "The carriers' medians are weighted by the heat that each mode carries, and that of the free path needn't be the product of the other two. These medians follow whichever modes still carry the heat, so more scattering can raise them.", "Branches are counted from the lowest at each wavevector.", "The phonons' mesh has 810 wavevectors, and a listed mode's share of the heat is that of all its equivalent wavevectors together. The modes nearest Γ also stand for the longer waves that the mesh misses, so their shares, and those of the lowest frequencies, depend on the mesh.", "Tunnelling between branches is in the conductivity, and is left out of the shares of the heat and of the medians.", "This cell is nearly made up of copies of a smaller one, whose branches it folds together, so tunnelling's share isn't settled. In our test, on structures that a learned potential relaxed and with its forces, practically pure MgO, Si and AlN in cells of 16 to 64 atoms got 11 to 25% less conductivity than in their own cells, and up to 22% of it counted as tunnelling, against under 1%.", "An element's sites are numbered in the order in which the structure lists them.", "Wavevectors q are in the reciprocal axes of the conventional cell. After ≡ comes the shortest equivalent one.", "The remaining notes are on the crystal's structure and ground state.", "The gap in r²SCAN+rVV10 is typically 20 to 30% too narrow, by our tests."], "structure": {"cell": {"a": 7.416, "b": 12.844, "c": 7.414, "beta": 109.48}, "sites": [["Sr", "4i", 0.2543, 0, 0.7466], ["Sr", "8j", 0.2464, 0.3306, 0.7477], ["Se", "2a", 0, 0, 0], ["S", "2d", 0, 0.5, 0.5], ["S", "4g", 0, 0.3333, 0], ["S", "4h", 0, 0.1659, 0.5]], "relaxed_in": "r²SCAN+rVV10", "starting_structure": "a calculated one from the Alexandria database"}, "values": {"conductivity_W_per_m_K": 4.0, "conductivity_by_axis_W_per_m_K": {"a": 4.1, "b": 3.8, "c": 4.2}, "principal_conductivities_W_per_m_K": [3.8, 4.0, 4.2], "isotopically_pure_conductivity_W_per_m_K": 4.0, "conductivity_in_100_nm_grains_W_per_m_K": 2.6, "conductivity_by_axis_within_one_100_nm_grain_W_per_m_K": {"a": 2.6, "b": 2.5, "c": 2.7}, "frequency_below_which_heat_is_carried_in_100_nm_grains_cm-1": {"50%": 69, "90%": 131}, "percent_of_heat_by_the_lowest_three_branches_in_100_nm_grains": 67, "lattice_thermal_diffusivity_mm2_per_s": 2.7, "isochoric_heat_capacity_MJ_per_m3_K": 1.47, "heat_carriers": {"median_free_path_nm": 32, "median_speed_km_per_s": 2.6, "median_lifetime_ps": 13, "percent_of_heat_capacity_that_carries_half_the_heat": 1.2}, "frequency_below_which_heat_is_carried_cm-1": {"50%": 53, "90%": 116}, "percent_of_heat_by_frequency_cm-1": {"0 to 20": 14, "20 to 40": 26, "40 to 60": 18, "60 to 80": 18, "80 to 100": 9, "100 to 120": 5, "120 to 140": 5, "over 140": 4}, "percent_of_heat_by_branch": {"1": 40, "2": 17, "3": 22, "4": 2, "5": 2, "6": 2, "7 to 36": 16}, "modes_that_carry_the_most_heat": [{"branch": 3, "at": "q = (0, 0, 1/9)", "equivalent_wavevectors": 2, "frequency_cm-1": 26, "speed_km_per_s": 4.8, "lifetime_ps": 120, "percent_of_heat": 4.0}, {"branch": 3, "at": "q = (1/9, 0, 0)", "equivalent_wavevectors": 2, "frequency_cm-1": 25, "speed_km_per_s": 4.8, "lifetime_ps": 110, "percent_of_heat": 3.8}, {"branch": 1, "at": "q = (0, 1/5, 0)", "equivalent_wavevectors": 2, "frequency_cm-1": 14, "speed_km_per_s": 2.6, "lifetime_ps": 320, "percent_of_heat": 3.4}, {"branch": 1, "at": "q = (0, 1/5, 1/9)", "equivalent_wavevectors": 4, "frequency_cm-1": 20, "speed_km_per_s": 2.6, "lifetime_ps": 140, "percent_of_heat": 2.5}, {"branch": 1, "at": "q = (1/9, 0, −1/9)", "equivalent_wavevectors": 2, "frequency_cm-1": 16, "speed_km_per_s": 2.5, "lifetime_ps": 240, "percent_of_heat": 2.5}, {"branch": 1, "at": "q = (1/9, 1/5, 0)", "equivalent_wavevectors": 4, "frequency_cm-1": 19, "speed_km_per_s": 2.6, "lifetime_ps": 130, "percent_of_heat": 2.4}, {"branch": 2, "at": "q = (1/9, 0, −1/9)", "equivalent_wavevectors": 2, "frequency_cm-1": 16, "speed_km_per_s": 2.6, "lifetime_ps": 230, "percent_of_heat": 2.3}, {"branch": 1, "at": "q = (1/9, 1/5, 1/9)", "equivalent_wavevectors": 4, "frequency_cm-1": 26, "speed_km_per_s": 2.5, "lifetime_ps": 150, "percent_of_heat": 2.0}], "heat_capacity_weighted_anharmonic_linewidth_percent_of_frequency": 2.6, "that_linewidth_without_four_phonon_scattering_percent": 1.6, "cubic_forces_at_classical_thermal_displacements_percent_of_harmonic": 25, "four_phonon_percent_of_heat_carrying_phonons_scattering": 12, "tunnelling_percent_of_conductivity": null}, "ground_state": {"method": "r²SCAN+rVV10", "program": "dft", "energy_above_hull_meV_per_atom": 4, "magnetic_order": "none"}, "notes_on_the_results": {"notes": ["The direction of the lowest principal value lies along b.", "The conductivity would be 14% higher without four-phonon scattering, and unchanged in the relaxation-time approximation.", "Our own correction for the longest sound waves, which phono3py's mesh samples poorly, gives 11% of the conductivity.", "The grains' walls are taken to scatter every phonon. The conductivity in grains includes 0.31 W/(m K) of tunnelling, which was calculated again with the walls' scattering added to the modes' widths. The values by axis within one grain include tunnelling.", "Tunnelling isn't calculated again for the mean values without four-phonon scattering and with one isotope of each element, but is held at 0.31 W/(m K).", "By the fitted force constants, the lowest optical mode at Γ is 99 cm⁻¹, with 78% of its kinetic energy on Sr (53% on Sr1 and 25% on Sr2) and 20% on Se; and the lowest mode of the waves that double the cell, at the zone-boundary point q = (1, 0, 0) ≡ (0, 1, 0), is 64 cm⁻¹, with 65% of its kinetic energy on Sr (46% on Sr1 and 19% on Sr2), 23% on Se and 12% on S. A mode can be low because its atoms are heavy, so these shares needn't show which atom is held most loosely.", "A separate calculation of its harmonic spectrum, by frozen waves, found no imaginary mode at its own wavevectors."]}, "run_times": {"this_property": ["Drawing of randomly displaced supercells: 1 s on 4 vCPUs (Intel Xeon).", "r²SCAN+rVV10 single point, 122 runs: from 6 s (36 atoms, 6 k-points) to 25 s (60 atoms, 12 k-points) on 16 vCPUs, summing to 26 min.", "r²SCAN DFPT permittivity and Born charges with their ground state (12 atoms, 3×3×3 k-mesh, further k-points of its own for the field's response): 16 s on 16 vCPUs (AMD EPYC).", "phono3py and FourPhonon, phonon Boltzmann transport with three-phonon scattering and randomly sampled four-phonon processes, after a fit of force constants to given forces (12 atoms, 810 three-phonon q-points): 5.8 min on 16 vCPUs (Intel Xeon).", "Together these used 8.6 vCPU-hours."]}}